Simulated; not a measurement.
{"formula": "PbFePa2O8", "space_group": "I-4", "property": "relaxed structure and formation energy", "method": {"name": "r²SCAN", "program": "dft", "known_error": "On compounds of Pa to Cm in our tests, with or without rVV10, it missed over 50 measured formation enthalpies by 0.07 to 0.08 eV per atom and 147 volumes by 2.2% on average. Its competing phases and elements may have used any of our builds. Put on one zero, their energies agreed within 0.13 meV per atom in nine of ten, but about one magnetic run in fifty ended in another state."}, "notes": ["A learned potential took the relaxation's first steps, and DFT finished it. No distortion of lower symmetry was looked for, except any that an order of spins or orbitals brings, so the crystal may be unstable against one.", "The values with spin–orbit coupling rest on a further run, with no atom moved and the spins started along c. All the others leave it out. With Pa to Cm we haven't tested the coupling's effect on the formation energy against measurement, and it can differ much between functionals and between programs.", "The hull is built from a list of measured and predicted phases of these elements, in the same method. Most of those were relaxed by a learned potential and then loosely by DFT, which in a few left the potential's cell as it was.", "In our tests the cohesive energies of 22 transition metals missed by 0.4 eV per atom on average, and a compound carries its elements' errors in proportion.", "In our tests the cohesive energies of Th to Cm missed by up to 1 eV per atom.", "Without spin–orbit coupling, which lowers free atoms of Tl, Pb, Bi and Po, the cohesive energy is too high.", "The states at the Fermi level are averaged over about 0.1 eV.", "A label such as Pa1 counts that element's sites, in the structure's order.", "Our list of phases has no other structure of this formula, so none was compared.", "Few compounds of Pa have been made, so a missing competing phase is likelier than usual.", "Protactinium has no stable isotope, so this crystal is radioactive.", "Without a U, r²SCAN can turn an insulating oxide or halide with moments into a metal.", "r²SCAN can give a metal moments that are too large, or that the real one lacks, and can choose the wrong order."], "caution": "Some of these results are doubtful; see the notes after them.", "values": {"formation_energy_eV_per_atom": -2.741, "energy_above_hull_meV_per_atom": 104, "cohesive_energy_eV_per_atom": 6.32, "band_gap_eV": 0.0, "states_at_fermi_level_per_eV_per_atom": 0.26, "unenhanced_sommerfeld_coefficient_mJ_per_K2_per_mol_of_atoms": 0.6, "density_g_per_cm3": 9.09, "volume_Å3_per_atom": 12.98, "magnetic_order": "ferromagnetic", "kind_of_order_is_decided_in_this_method": false, "net_moment_μB_per_formula_unit": 4.74, "formation_energy_with_spin_orbit_eV_per_atom": -2.732, "band_gap_with_spin_orbit_eV": 0.0, "states_at_fermi_level_with_spin_orbit_per_eV_per_atom": 0.25, "dimensions_of_bonding": 3, "is_polar": false, "nearest_neighbours_Å": {"Fe–O": 1.94, "Pa–O": 2.18, "Pb–O": 2.24}, "neighbours": {"Pb": "8 O (4 at 2.24 and 4 at 2.67 Å)", "Fe": "8 O (4 at 1.94 and 4 at 2.78 Å) [FeO₄ tetrahedron, angles 106 to 117°]", "Pa1": "8 O (4 at 2.18 and 4 at 2.46 Å)", "Pa2": "8 O (4 at 2.24 and 4 at 2.36 Å) [distorted PaO₈ triangular dodecahedron]", "O1": "2 Pa at 2.18 and 2.24 Å, 1 Pb at 2.24 Å and 1 Fe at 2.78 Å", "O2": "1 Fe at 1.94 Å, 2 Pa at 2.36 and 2.46 Å and 1 Pb at 2.67 Å"}, "shortest_distances_of_other_pairs_Å": {"Pb–Pa": 3.78, "Fe–Pa": 3.78, "Pb–Fe": 3.82, "Pa–Pa": 3.82}, "lowest_mixture_of_other_formulas": [{"formula": "PbPa2O6", "space_group": "P-3m1", "share_of_atoms": 0.562, "formation_energy_eV_per_atom": -3.316, "structure_is_by_analogy": true}, {"formula": "PbFe2O6", "space_group": "P-31m", "share_of_atoms": 0.188, "formation_energy_eV_per_atom": -1.298, "structure_is_from": "OQMD"}, {"formula": "Pa2O5", "space_group": "R-3m", "share_of_atoms": 0.146, "formation_energy_eV_per_atom": -3.848, "structure_is_from": "our own calculations"}, {"formula": "Fe2O3", "space_group": "R-3c", "share_of_atoms": 0.104, "formation_energy_eV_per_atom": -1.688, "structure_is_from": "the Materials Project"}], "energy_above_that_mixture_meV_per_atom": 104}, "structure": {"cell": {"a": 5.343, "c": 10.912}, "sites": [["Pb", "2a", 0, 0, 0], ["Fe", "2c", 0, 0.5, 0.25], ["Pa", "2b", 0, 0, 0.5], ["Pa", "2d", 0, 0.5, 0.75], ["O", "8g", 0.1971, 0.2929, 0.5998], ["O", "8g", 0.1991, 0.2627, 0.3432]], "relaxed_in": "r²SCAN", "before_relaxation": {"source": "a calculated one from the Alexandria database", "space_group": "I-4", "cell": {"a": 5.389, "c": 10.961}, "sites": [["Pb", "2a", 0, 0, 0], ["Fe", "2c", 0, 0.5, 0.25], ["Pa", "2b", 0, 0, 0.5], ["Pa", "2d", 0, 0.5, 0.75], ["O", "8g", 0.1972, 0.2885, 0.602], ["O", "8g", 0.2021, 0.2628, 0.3451]]}}, "notes_on_the_results": {"notes": ["Through its 8 O, Pb shares edges with 4 Fe and 8 Pa. Through its 8 O, Fe shares edges with 4 Pb and 8 Pa. Through its 8 O, each Pa shares edges with 4 Pb, 4 Fe and 4 Pa.", "The formation energy is relative to fcc Pb, ferromagnetic bcc Fe, tetragonal Pa and O₂ molecules.", "The magnetic order is undecided, since the lowest states are too close to rank with confidence.", "Its Fermi level lies about 0.6 eV below a gap of about 0.6 eV, with 1 hole between them for every 12 atoms."]}, "run_times": {"relaxation_and_ground_state": ["The learned potential PET-OMat, first guess at the structure, which DFT may not use (12 atoms): 8 s on 4 vCPUs (AMD EPYC).", "r²SCAN single point, 7 runs (12 atoms): from 9 s (75 k-points, spin-polarised) to 24 s (128 k-points, spin-polarised, light settings) on 4 vCPUs, summing to 2.0 min.", "r²SCAN single point, 5 runs (spin-polarised): from 14 s (12 atoms, 600 k-points) to 2.4 min (24 atoms, 300 k-points) on 16 vCPUs, summing to 4.8 min.", "r²SCAN relaxation (12 atoms, 245 k-points, spin-polarised, 7 steps): 45 s on 16 vCPUs (Intel Xeon).", "r²SCAN single point with band energies (12 atoms, 600 k-points, bands at 242 k-points, spin-polarised): 35 s on 16 vCPUs (Intel Xeon).", "r²SCAN single point with density of states (12 atoms, 128 k-points, 1,024-point k-mesh for the density of states, spin-polarised): 21 s on 16 vCPUs (Intel Xeon).", "r²SCAN+SOC single point with density of states (12 atoms, 128 k-points, 1,024-point k-mesh for the density of states): 78 s on 16 vCPUs (Intel Xeon).", "Together these used 2.2 vCPU-hours."]}}